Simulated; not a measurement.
{"series": "Ions by the loss of Et from GaEtClₙ, in the gas", "what_changes": "the number of Cl ligands, n", "about": "These values are gathered from the members' own records, and the series may have further members that aren't given here. A pair of members is compared in the methods that have both. The methods disagree on it if two put it in opposite orders, each by more than any stated margin, and it's otherwise too close to tell if one is within that margin. Signs are counted likewise. A percentage is null where the mean size is within the margin. Agreement between methods doesn't show that they're right.", "quantities": [{"quantity": "the threshold at 0 K of dissociative attachment, with the electron on what is lost, in eV", "methods_and_checks": ["A threshold is the least energy that an electron has to bring for the parts at rest, with no barrier or resonance calculated, and a negative one means that the step gives out energy. Single points in PySCF, in a triple-zeta basis with diffuse functions (quadruple zeta for CCSD(T)), on ωB97X-D3(BJ) structures, with a shared spin–orbit shift and, unless the value is vertical, zero-point energy. A member may never have been made. Each ion has the lowest form that any start reached. Other isomers weren't searched for, and may lie lower. Thresholds of attachment aren't checked against measurements."], "members": [{"member": "e⁻ + GaEt → Ga + C2H5⁻", "ωB97M-V": 2.64, "PBE0-D3(BJ)": 2.71, "r²SCAN-D4": 2.65, "B2GP-PLYP-D3(BJ)": 2.74, "CCSD(T)": 2.66}, {"member": "e⁻ + GaEtCl → GaCl + C2H5⁻", "ωB97M-V": 0.88, "PBE0-D3(BJ)": 1.11, "r²SCAN-D4": 1.13, "B2GP-PLYP-D3(BJ)": 1.02, "CCSD(T)": 0.89}, {"member": "e⁻ + GaEtCl2 → GaCl2 + C2H5⁻", "ωB97M-V": 3.27, "PBE0-D3(BJ)": 3.3, "r²SCAN-D4": 3.21, "B2GP-PLYP-D3(BJ)": 3.35, "CCSD(T)": 3.33}], "agreement": {"margin": 0.05, "all methods": {"on_each_member's_sign": {"agree": 3, "disagree": 0}, "on_each_pair's_order": {"agree": 3, "disagree": 0}}, "PBE0-D3(BJ) against ωB97M-V": {"on_each_member's_sign": {"agree": 3, "disagree": 0}, "on_each_pair's_order": {"agree": 3, "disagree": 0}, "mean_difference": 0.11, "mean_absolute_difference_as_percent_of_the_mean_size": 4.9, "mean_absolute_difference_in_changes_between_members_as_percent_of_their_mean_size": 8.4}, "r²SCAN-D4 against ωB97M-V": {"on_each_member's_sign": {"agree": 3, "disagree": 0}, "on_each_pair's_order": {"agree": 3, "disagree": 0}, "mean_difference": 0.0667, "mean_absolute_difference_as_percent_of_the_mean_size": 4.7, "mean_absolute_difference_in_changes_between_members_as_percent_of_their_mean_size": 13.0}, "B2GP-PLYP-D3(BJ) against ωB97M-V": {"on_each_member's_sign": {"agree": 3, "disagree": 0}, "on_each_pair's_order": {"agree": 3, "disagree": 0}, "mean_difference": 0.107, "mean_absolute_difference_as_percent_of_the_mean_size": 4.7, "mean_absolute_difference_in_changes_between_members_as_percent_of_their_mean_size": 2.5}, "CCSD(T) against ωB97M-V": {"on_each_member's_sign": {"agree": 3, "disagree": 0}, "on_each_pair's_order": {"agree": 3, "disagree": 0}, "mean_difference": 0.03, "mean_absolute_difference_as_percent_of_the_mean_size": 1.3, "mean_absolute_difference_in_changes_between_members_as_percent_of_their_mean_size": 2.1}}}, {"quantity": "the threshold at 0 K of dissociative ionisation, in eV", "methods_and_checks": ["A threshold is the least energy that an electron has to bring for the parts at rest, with no barrier or resonance calculated, and a negative one means that the step gives out energy. Single points in PySCF, in a triple-zeta basis with diffuse functions (quadruple zeta for CCSD(T)), on ωB97X-D3(BJ) structures, with a shared spin–orbit shift and, unless the value is vertical, zero-point energy. A member may never have been made. Each ion has the lowest form that any start reached. Other isomers weren't searched for, and may lie lower. The check that follows covers only the members that are marked as within it. On 16 measured thresholds of dissociative ionisation (of halomethanes, three hydrides and three carbonyls), ωB97M-V is off by a mean of 0.25 eV (2.1%), which passes the limit of 3% that was set beforehand, as do its trends."], "members": [{"member": "e⁻ + GaEt → Ga⁺ + C2H5 + 2 e⁻", "ωB97M-V": 8.31, "PBE0-D3(BJ)": 8.36, "r²SCAN-D4": 8.37, "B2GP-PLYP-D3(BJ)": 8.35, "CCSD(T)": 8.41}, {"member": "e⁻ + GaEtCl → GaCl⁺ + C2H5 + 2 e⁻", "ωB97M-V": 10.56, "PBE0-D3(BJ)": 10.53, "r²SCAN-D4": 10.52, "B2GP-PLYP-D3(BJ)": 10.52, "CCSD(T)": 10.61}, {"member": "e⁻ + GaEtCl2 → GaCl2⁺ + C2H5 + 2 e⁻", "ωB97M-V": 11.15, "PBE0-D3(BJ)": 11.09, "r²SCAN-D4": 11.04, "B2GP-PLYP-D3(BJ)": 11.12, "CCSD(T)": 11.23}], "agreement": {"margin": 0.05, "all methods": {"on_each_member's_sign": {"agree": 3, "disagree": 0}, "on_each_pair's_order": {"agree": 3, "disagree": 0}}, "PBE0-D3(BJ) against ωB97M-V": {"on_each_member's_sign": {"agree": 3, "disagree": 0}, "on_each_pair's_order": {"agree": 3, "disagree": 0}, "mean_difference": -0.0133, "mean_absolute_difference_as_percent_of_the_mean_size": 0.5, "mean_absolute_difference_in_changes_between_members_as_percent_of_their_mean_size": 3.9}, "r²SCAN-D4 against ωB97M-V": {"on_each_member's_sign": {"agree": 3, "disagree": 0}, "on_each_pair's_order": {"agree": 3, "disagree": 0}, "mean_difference": -0.03, "mean_absolute_difference_as_percent_of_the_mean_size": 0.7, "mean_absolute_difference_in_changes_between_members_as_percent_of_their_mean_size": 6.0}, "B2GP-PLYP-D3(BJ) against ωB97M-V": {"on_each_member's_sign": {"agree": 3, "disagree": 0}, "on_each_pair's_order": {"agree": 3, "disagree": 0}, "mean_difference": -0.01, "mean_absolute_difference_as_percent_of_the_mean_size": 0.4, "mean_absolute_difference_in_changes_between_members_as_percent_of_their_mean_size": 2.8}, "CCSD(T) against ωB97M-V": {"on_each_member's_sign": {"agree": 3, "disagree": 0}, "on_each_pair's_order": {"agree": 3, "disagree": 0}, "mean_difference": 0.0767, "mean_absolute_difference_as_percent_of_the_mean_size": 0.8, "mean_absolute_difference_in_changes_between_members_as_percent_of_their_mean_size": 1.8}}}, {"quantity": "the threshold at 0 K of dissociative attachment, with the electron on what remains, in eV", "methods_and_checks": ["A threshold is the least energy that an electron has to bring for the parts at rest, with no barrier or resonance calculated, and a negative one means that the step gives out energy. Single points in PySCF, in a triple-zeta basis with diffuse functions (quadruple zeta for CCSD(T)), on ωB97X-D3(BJ) structures, with a shared spin–orbit shift and, unless the value is vertical, zero-point energy. A member may never have been made. Each ion has the lowest form that any start reached. Other isomers weren't searched for, and may lie lower. Thresholds of attachment aren't checked against measurements."], "members": [{"member": "e⁻ + GaEt → Ga⁻ + C2H5", "note": "One determinant may give only part of the spin–orbit lowering of the free Ga⁻, so thresholds that produce it may be too high.", "ωB97M-V": 2.22, "PBE0-D3(BJ)": 1.99, "r²SCAN-D4": 1.79, "B2GP-PLYP-D3(BJ)": 2.23, "CCSD(T)": 2.18}, {"member": "e⁻ + GaEtCl → GaCl⁻ + C2H5", "ωB97M-V": 0.47, "PBE0-D3(BJ)": 0.45, "r²SCAN-D4": 0.36, "B2GP-PLYP-D3(BJ)": 0.51, "CCSD(T)": 0.48}, {"member": "e⁻ + GaEtCl2 → GaCl2⁻ + C2H5", "ωB97M-V": -0.09, "PBE0-D3(BJ)": -0.07, "r²SCAN-D4": -0.18, "B2GP-PLYP-D3(BJ)": -0.02, "CCSD(T)": 0.01}], "agreement": {"margin": 0.05, "all methods": {"on_each_member's_sign": {"agree": 2, "disagree": 0, "too_close_to_tell": 1}, "on_each_pair's_order": {"agree": 3, "disagree": 0}}, "PBE0-D3(BJ) against ωB97M-V": {"on_each_member's_sign": {"agree": 3, "disagree": 0}, "on_each_pair's_order": {"agree": 3, "disagree": 0}, "mean_difference": -0.0767, "mean_absolute_difference_as_percent_of_the_mean_size": 9.7, "mean_absolute_difference_in_changes_between_members_as_percent_of_their_mean_size": 10.8}, "r²SCAN-D4 against ωB97M-V": {"on_each_member's_sign": {"agree": 3, "disagree": 0}, "on_each_pair's_order": {"agree": 3, "disagree": 0}, "mean_difference": -0.21, "mean_absolute_difference_as_percent_of_the_mean_size": 22.7, "mean_absolute_difference_in_changes_between_members_as_percent_of_their_mean_size": 14.7}, "B2GP-PLYP-D3(BJ) against ωB97M-V": {"on_each_member's_sign": {"agree": 2, "disagree": 0, "too_close_to_tell": 1}, "on_each_pair's_order": {"agree": 3, "disagree": 0}, "mean_difference": 0.04, "mean_absolute_difference_as_percent_of_the_mean_size": 4.3, "mean_absolute_difference_in_changes_between_members_as_percent_of_their_mean_size": 2.6}, "CCSD(T) against ωB97M-V": {"on_each_member's_sign": {"agree": 2, "disagree": 0, "too_close_to_tell": 1}, "on_each_pair's_order": {"agree": 3, "disagree": 0}, "mean_difference": 0.0233, "mean_absolute_difference_as_percent_of_the_mean_size": 5.4, "mean_absolute_difference_in_changes_between_members_as_percent_of_their_mean_size": 6.1}}}]}